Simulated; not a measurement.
{"formula": "ErAlTeO6", "space_group": "P-31c", "property": "relaxed structure and formation energy", "method": {"name": "r²SCAN", "program": "our DFT code", "known_error": "On compounds of trivalent lanthanides with 4f in the core in our tests, it missed measured volumes by 1.5% and five formation enthalpies by 0.1 eV per atom on average. Its competing phases and elements may have used any of our builds. Put on one zero, their energies agreed within 0.13 meV per atom in nine of ten, but about one magnetic run in fifty ended in another state."}, "notes": ["A learned potential took the relaxation's first steps, and DFT finished it. No distortion of lower symmetry was looked for, except any that an order of spins or orbitals brings, so the crystal may be unstable against one.", "The values with spin–orbit coupling rest on a further run, with no atom moved. All the others leave it out. In our tests on six compounds, our DFT code and VASP differed by 0.01 eV per atom on average in the coupling's effect on the formation energy.", "The hull is built from a list of measured and predicted phases of these elements, in the same method. Most of those were relaxed by a learned potential and then loosely by DFT, which in a few left the potential's cell as it was.", "Our list of phases has no other structure of this formula, so none was compared.", "Er is calculated as trivalent, with its 4f electrons held in the core, so their moment and levels are left out. Its PAW file is pslibrary's, regenerated with an added f projector that was set by agreement with VASP.", "Holding 4f in the core leaves false steps in formation energy from one lanthanide to the next. In our tests against measurement, and relative to La₂O₃, the sesquioxides in plain r²SCAN are bound too weakly by 0.4 eV for each Pr, 0.25 for Nd and 0.1 for Sm, and too strongly by up to 0.1 for Tb to Er and 0.2 for Tm. Gd's and Lu's, with 4f in the valence, are 0.15 and 0.2 too weak on that scale. The steps are smaller in alloys. The energy above the hull mostly cancels these steps. A frozen 4f shell overstates the lanthanides' contraction. In our r²SCAN tests against measured cells, insulators' volumes were typically 2% too large with Pr or Nd and 1 to 2% too small with Dy to Tm, against 0.5% too large with Y, La or Lu.", "The gap in r²SCAN is usually too narrow, but the 4f levels that are left out, above all Pr's and Tb's, can really lie inside a wide gap, and make the real one narrower still.", "Its values with spin–orbit coupling are our DFT code's without it, plus the changes that VASP finds in r²SCAN, since our DFT code can't add it with our PAW files that hold 4f electrons in the core."], "structure": {"cell": {"a": 5.005, "c": 9.658}, "sites": [["Er", "2b", 0, 0, 0], ["Al", "2c", "1/3", "2/3", 0.25], ["Te", "2d", "2/3", "1/3", 0.25], ["O", "12i", 0.002, 0.3644, 0.1409]], "relaxed_in": "r²SCAN", "before_relaxation": {"source": "a calculated one from the Alexandria database", "space_group": "P-31c", "cell": {"a": 5.059, "c": 9.759}, "sites": [["Er", "2b", 0, 0, 0], ["Al", "2c", "1/3", "2/3", 0.25], ["Te", "2d", "2/3", "1/3", 0.25], ["O", "12i", 0.0032, 0.3649, 0.1406]]}}, "values": {"formation_energy_eV_per_atom": -2.612, "energy_above_hull_meV_per_atom": 0, "band_gap_eV": 4.41, "gap_is_direct": false, "least_direct_gap_eV": 4.49, "density_g_per_cm3": 6.62, "volume_Å3_per_atom": 11.64, "magnetic_order_without_4f_moments": "none", "formation_energy_with_spin_orbit_eV_per_atom": -2.602, "band_gap_with_spin_orbit_eV": 4.41, "least_direct_gap_with_spin_orbit_eV": 4.49, "dimensions_of_bonding": 3, "is_polar": false, "nearest_neighbours_Å": {"Al–O": 1.91, "Te–O": 1.92, "Er–O": 2.27}, "neighbours": {"Er": "6 O at 2.27 Å [ErO₆ octahedron]", "Al": "6 O at 1.91 Å [AlO₆ octahedron, angles 82 to 93°]", "Te": "6 O at 1.92 Å [TeO₆ octahedron, angles 82 to 93°]", "O": "1 Al at 1.91 Å, 1 Te at 1.92 Å (Al–O–Te 98°) and 1 Er at 2.27 Å"}, "shortest_distances_of_other_pairs_Å": {"Er–Al": 3.77}, "lowest_mixture_of_other_formulas": [{"formula": "Al2TeO6", "space_group": "P4_2/mnm", "share_of_atoms": 0.5, "formation_energy_eV_per_atom": -2.38, "structure_is_by_analogy": true}, {"formula": "Er2TeO6", "space_group": "P2_12_12_1", "share_of_atoms": 0.5, "formation_energy_eV_per_atom": -2.833, "structure_is_from": "the Materials Project"}], "energy_above_that_mixture_meV_per_atom": -6}, "notes_on_the_results": {"notes": ["Through its 6 O, Er shares corners with 6 Al and 6 Te. Through its 6 O, Al shares edges with 3 Te, and corners with 6 Er. Through its 6 O, Te shares edges with 3 Al, and corners with 6 Er.", "The formation energy is relative to hcp Er (taken without spin, though weak 5d moments would lower that metal by about 20 meV per atom in r²SCAN with 4f frozen), fcc Al, trigonal Te and O₂ molecules.", "The relaxed crystal is itself among the listed phases, one from Alexandria.", "No moments survive from a start with parallel spins.", "The band gap is indirect, from a point near k = (0.21, 0.17, 0.07) to Γ. The least direct gap lies at Γ. Here k is in the reciprocal axes of the conventional cell.", "In VASP's r²SCAN, the gap with spin–orbit coupling is 4.39 eV, against 4.39 eV without it."]}, "run_times": {"relaxation_and_ground_state": ["The learned potential PET-OMat, first guess at the structure, which DFT may not use (18 atoms): 9 s on 4 vCPUs (AMD EPYC).", "Our DFT code, r²SCAN single point, 2 runs (18 atoms): 14 s (48 k-points, spin-polarised) and 18 s (256 k-points) on 4 vCPUs (Intel Xeon).", "Our DFT code, r²SCAN relaxation (18 atoms, 48 k-points, 5 steps): 16 s on 4 vCPUs (Intel Xeon).", "Our DFT code, r²SCAN single point with band energies, 2 runs (18 atoms, 48 k-points): 14 s (bands at 24 k-points) and 22 s (bands at 51 k-points) on 4 vCPUs (Intel Xeon)."]}}